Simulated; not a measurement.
{"formula": "Ba3Au2Zn4", "space_group": "C2/m", "property": "relaxed structure and formation energy", "method": {"name": "r²SCAN", "program": "dft", "known_error": "On alloys and other crystals with few anions or none in our tests, it missed measured formation enthalpies by 0.05 eV per atom and volumes by 1.5% on average. Its competing phases and elements may have used any of our builds. Put on one zero, their energies agreed within 0.13 meV per atom in nine of ten, but about one magnetic run in fifty ended in another state."}, "notes": ["A learned potential took the relaxation's first steps, and DFT finished it. No distortion of lower symmetry was looked for, except any that an order of spins or orbitals brings, so the crystal may be unstable against one.", "The values with spin–orbit coupling rest on a further run, with no atom moved. All the others leave it out.", "The hull is built from a list of measured and predicted phases of these elements, in the same method. Most of those were relaxed by a learned potential and then loosely by DFT, which in a few left the potential's cell as it was.", "In our tests the cohesive energies of 22 transition metals missed by 0.4 eV per atom on average, and a compound carries its elements' errors in proportion.", "The states at the Fermi level are averaged over about 0.1 eV.", "A label such as Ba1 counts that element's sites, in the structure's order.", "The formation energy is relative to bcc Ba, fcc Au and hcp Zn.", "Our list of phases has no other structure of this formula, so none was compared."], "structure": {"cell": {"a": 12.127, "b": 4.627, "c": 9.162, "beta": 101.49}, "sites": [["Ba", "2a", 0, 0, 0], ["Ba", "4i", 0.331, 0, 0.3358], ["Au", "4i", 0.3891, 0, 0.7237], ["Zn", "4i", 0.0522, 0, 0.3865], ["Zn", "4i", 0.2746, 0, 0.946]], "relaxed_in": "r²SCAN", "before_relaxation": {"source": "a calculated one from the Alexandria database", "space_group": "C2/m", "cell": {"a": 12.188, "b": 4.702, "c": 9.258, "beta": 102.91}, "sites": [["Ba", "2a", 0, 0, 0], ["Ba", "4i", 0.3318, 0, 0.3361], ["Au", "4i", 0.3892, 0, 0.7238], ["Zn", "4i", 0.0523, 0, 0.3861], ["Zn", "4i", 0.2753, 0, 0.9457]]}}, "values": {"formation_energy_eV_per_atom": -0.461, "energy_above_hull_meV_per_atom": 31, "cohesive_energy_eV_per_atom": 2.55, "band_gap_eV": 0.0, "states_at_fermi_level_per_eV_per_atom": 0.6, "unenhanced_sommerfeld_coefficient_mJ_per_K2_per_mol_of_atoms": 1.41, "density_g_per_cm3": 7.04, "volume_Å3_per_atom": 27.99, "magnetic_order": "none", "formation_energy_with_spin_orbit_eV_per_atom": -0.466, "band_gap_with_spin_orbit_eV": 0.0, "states_at_fermi_level_with_spin_orbit_per_eV_per_atom": 0.59, "dimensions_of_bonding": 3, "is_polar": false, "nearest_neighbours_Å": {"Zn–Zn": 2.63, "Au–Zn": 2.68, "Ba–Zn": 3.46, "Ba–Au": 3.48}, "neighbours": {"Ba1": "8 Zn (2 at 3.46, 2 at 3.47 and 4 at 3.54 Å) and 4 Au at 3.50 Å", "Ba2": "4 Au (1 at 3.48, 2 at 3.49 and 1 at 3.54 Å) and 8 Zn (4 at 3.50, 2 at 3.51 and 2 at 3.52 Å)", "Au": "3 Zn at 2.68 Å and 6 Ba at 3.48 to 3.54 Å", "Zn1": "1 Zn at 2.64 Å, 2 Au at 2.68 Å and 6 Ba (1 at 3.47, 3 at 3.50 and 2 at 3.52 Å)", "Zn2": "2 Zn at 2.63 Å, 1 Au at 2.68 Å and 6 Ba at 3.46 to 3.54 Å"}, "lowest_mixture_of_other_formulas": [{"formula": "BaZn5", "space_group": "Cmcm", "share_of_atoms": 0.533, "formation_energy_eV_per_atom": -0.26, "structure_is_from": "the Materials Project"}, {"formula": "BaAu", "space_group": "Pnma", "share_of_atoms": 0.356, "formation_energy_eV_per_atom": -0.789, "structure_is_from": "the Materials Project"}, {"formula": "Ba3Au2", "space_group": "R-3", "share_of_atoms": 0.111, "formation_energy_eV_per_atom": -0.657, "structure_is_from": "the Materials Project"}], "energy_above_that_mixture_meV_per_atom": 31}, "notes_on_the_results": {"notes": ["The relaxed crystal is itself among the listed phases, one from Alexandria.", "No lower state came from starting with parallel spins."]}, "run_times": {"relaxation_and_ground_state": ["The learned potential PET-MAD, first guess at the structure, which DFT may not use (9 atoms): 14 s on 4 vCPUs (AMD EPYC).", "r²SCAN single point, 2 runs (9 atoms): 19 s (162 k-points, light settings) and 20 s (50 k-points, spin-polarised) on 4 vCPUs (AMD EPYC).", "r²SCAN single point, 3 runs (9 atoms): from 5 s (162 k-points, spin-polarised, light settings) to 10 s (384 k-points) on 16 vCPUs (AMD EPYC), summing to 21 s.", "r²SCAN relaxation (9 atoms, 162 k-points, 5 steps): 16 s on 16 vCPUs (AMD EPYC).", "r²SCAN single point with band energies (9 atoms, 200 k-points, bands at 252 k-points): 21 s on 16 vCPUs (AMD EPYC).", "r²SCAN single point with density of states (9 atoms, 100 k-points, 800-point k-mesh for the density of states): 15 s on 16 vCPUs (AMD EPYC).", "r²SCAN+SOC single point with density of states (9 atoms, 100 k-points, 800-point k-mesh for the density of states): 42 s on 16 vCPUs (AMD EPYC).", "Together these used 34 vCPU-minutes."]}}